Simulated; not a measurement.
{"formula": "MgSiO3", "space_group": "Pbca", "property": "phonon spectrum", "method": {"name": "harmonic phonons by finite displacements in r²SCAN", "program": "The DFT code for the forces and phonopy 4.13 for the interpolation, with our own scripts for the force constants and sums", "known_error": "In our tests of r²SCAN on insulators without moments, the highest optical frequency at Γ, without any longitudinal shift, was typically 1.3% from the measured one (91 crystals) and the entropy at 298 K 1.2% (62), with nine in ten within about 6 and 4%, but one soft polar mode was 30% too low."}, "notes": ["The force constants are from frozen waves at 8 distinct wavevectors, on a superlattice that is at least 10 Å across.", "The LO–TO splitting is from Born charges and ε∞ found by perturbation theory with r²SCAN.", "The optical frequencies at Γ are without the shift of the longitudinal modes.", "The sums over the modes are given whether or not the crystal survives to each temperature, and leave out anharmonicity and thermal expansion.", "An instability between the calculated wavevectors could be missed, as could a weak one to a uniform strain.", "The Debye temperature is that of a Debye spectrum with the same mean frequency, and can lie far from the usual one, which rests on the sound waves.", "The dispersion's lines are in the reciprocal axes of the conventional cell, and run from Γ up to the wave that doubles the primitive cell. A point with * is interpolated, which is least sure for the lowest branches, and can make a real mode imaginary. At ζ = 0 the longitudinal modes have their shift for that direction. Only the lowest and the highest modes are listed, and … stands for the rest.", "Wavevectors q are in the reciprocal axes of the conventional cell.", "The remaining notes are on the crystal's structure and ground state.", "The gap in r²SCAN is typically 20 to 30% too narrow, by our tests."], "values": {"has_imaginary_modes": false, "highest_frequency_cm-1": 1153, "optical_frequencies_at_gamma_cm-1": [84, 84, 85, 89, 116, 117, 135, 139, 147, 147, 148, 155, 156, 158, 159, 163, 163, 167, 168, 168, 180, 185, 192, 196, 197, 197, 198, 199, 200, 205, 209, 211, 214, 220, 223, 224, 227, 230, 230, 236, 237, 237, 237, 241, 241, 244, 248, 260, 263, 263, 264, 271, 276, 279, 282, 282, 287, 289, 293, 293, 293, 295, 298, 300, 301, 303, 304, 306, 306, 311, 311, 317, 318, 324, 326, 326, 328, 334, 335, 336, 336, 340, 342, 347, 348, 349, 350, 351, 352, 353, 354, 364, 364, 370, 376, 376, 379, 385, 387, 388, 389, 389, 390, 397, 399, 403, 405, 406, 407, 407, 410, 412, 412, 421, 421, 423, 424, 425, 429, 432, 434, 436, 445, 446, 448, 448, 450, 455, 457, 462, 462, 463, 464, 469, 472, 473, 474, 477, 477, 477, 481, 486, 490, 490, 493, 500, 504, 504, 507, 515, 519, 523, 524, 528, 530, 531, 532, 536, 542, 543, 543, 548, 549, 553, 556, 557, 563, 563, 570, 579, 579, 593, 593, 644, 653, 655, 662, 676, 680, 685, 690, 724, 727, 730, 737, 739, 745, 751, 753, 853, 854, 854, 854, 890, 892, 892, 899, 906, 906, 912, 914, 916, 919, 927, 928, 929, 932, 932, 933, 935, 936, 958, 974, 1003, 1009, 1010, 1013, 1015, 1020, 1022, 1025, 1026, 1031, 1033, 1034, 1040, 1043, 1044, 1047, 1054, 1063, 1065, 1071, 1071, 1131, 1147, 1151], "highest_longitudinal_frequency_at_gamma_cm-1": 1153, "frequencies_at_zone_boundary_cm-1": {"q = (0, 1/2, 0)": [45, 45, 45, 45, 78, 78, 109, 109, 118, 118, 131, 131, 154, 154, 156, 156, 157, 157, 163, 163, 176, 176, 180, 180, 185, 185, 192, 192, 198, 198, 203, 203, 204, 204, 218, 218, 219, 219, 229, 229, 234, 234, 235, 235, 236, 236, 244, 244, 248, 248, 251, 251, 263, 263, 273, 273, 278, 278, 288, 288, 288, 288, 294, 294, 297, 297, 301, 301, 303, 303, 306, 306, 312, 312, 324, 324, 325, 325, 331, 331, 334, 334, 339, 339, 344, 344, 347, 347, 348, 348, 349, 349, 361, 361, 369, 369, 376, 376, 380, 380, 381, 381, 392, 392, 396, 396, 397, 397, 402, 402, 405, 405, 408, 408, 419, 419, 421, 421, 424, 424, 430, 430, 432, 432, 439, 439, 448, 448, 452, 452, 457, 457, 463, 463, 468, 468, 470, 470, 475, 475, 478, 478, 479, 479, 487, 487, 493, 493, 503, 503, 504, 504, 521, 521, 521, 521, 530, 530, 531, 531, 540, 540, 543, 543, 549, 549, 556, 556, 563, 563, 571, 571, 579, 579, 593, 593, 652, 652, 659, 659, 678, 678, 688, 688, 725, 725, 733, 733, 743, 743, 752, 752, 854, 854, 854, 854, 891, 891, 895, 895, 906, 906, 914, 914, 918, 918, 929, 929, 930, 930, 932, 932, 944, 944, 985, 985, 1006, 1006, 1014, 1014, 1019, 1019, 1023, 1023, 1027, 1027, 1034, 1034, 1044, 1044, 1044, 1044, 1064, 1064, 1071, 1071, 1127, 1127, 1150, 1150], "q = (0, 0, 1/2)": [88, 88, 90, 90, 105, 105, 118, 118, 123, 123, 125, 125, 136, 136, 146, 146, 156, 156, 157, 157, 169, 169, 179, 179, 187, 187, 197, 197, 202, 202, 206, 206, 209, 209, 217, 217, 223, 223, 228, 228, 232, 232, 236, 236, 238, 238, 241, 241, 246, 246, 252, 252, 256, 256, 264, 264, 270, 270, 277, 277, 283, 283, 284, 284, 298, 298, 307, 307, 312, 312, 315, 315, 322, 322, 327, 327, 330, 330, 331, 331, 335, 335, 343, 343, 344, 344, 345, 345, 352, 352, 354, 354, 357, 357, 369, 369, 372, 372, 374, 374, 378, 378, 382, 382, 388, 388, 390, 390, 397, 397, 401, 401, 406, 406, 415, 415, 417, 417, 418, 418, 429, 429, 433, 433, 438, 438, 443, 443, 451, 451, 457, 457, 462, 462, 466, 466, 472, 472, 484, 484, 484, 484, 485, 485, 492, 492, 498, 498, 500, 500, 508, 508, 524, 524, 529, 529, 532, 532, 535, 535, 540, 540, 545, 545, 549, 549, 551, 551, 572, 572, 573, 573, 586, 586, 593, 593, 644, 644, 650, 650, 678, 678, 680, 680, 735, 735, 735, 735, 747, 747, 748, 748, 854, 854, 854, 854, 897, 897, 899, 899, 912, 912, 913, 913, 917, 917, 930, 930, 932, 932, 932, 932, 936, 936, 965, 965, 996, 996, 1008, 1008, 1027, 1027, 1028, 1028, 1036, 1036, 1036, 1036, 1046, 1046, 1049, 1049, 1051, 1051, 1065, 1065, 1139, 1139, 1146, 1146], "q = (0, 1/2, 1/2)": [90, 90, 90, 90, 103, 103, 103, 103, 135, 135, 135, 135, 144, 144, 144, 144, 151, 151, 151, 151, 174, 174, 174, 174, 188, 188, 188, 188, 205, 205, 205, 205, 213, 213, 213, 213, 227, 227, 227, 227, 233, 233, 233, 233, 238, 238, 238, 238, 254, 254, 254, 254, 262, 262, 262, 262, 271, 271, 271, 271, 283, 283, 283, 283, 301, 301, 301, 301, 317, 317, 317, 317, 321, 321, 321, 321, 332, 332, 332, 332, 340, 340, 340, 340, 345, 345, 345, 345, 353, 353, 353, 353, 362, 362, 362, 362, 372, 372, 372, 372, 380, 380, 380, 380, 390, 390, 390, 390, 399, 399, 399, 399, 410, 410, 410, 410, 417, 417, 417, 417, 431, 431, 431, 431, 441, 441, 441, 441, 454, 454, 454, 454, 462, 462, 462, 462, 478, 478, 478, 478, 485, 485, 485, 485, 498, 498, 498, 498, 501, 501, 501, 501, 526, 526, 526, 526, 534, 534, 534, 534, 542, 542, 542, 542, 550, 550, 550, 550, 572, 572, 572, 572, 590, 590, 590, 590, 646, 646, 646, 646, 679, 679, 679, 679, 735, 735, 735, 735, 747, 747, 747, 747, 854, 854, 854, 854, 898, 898, 898, 898, 913, 913, 913, 913, 921, 921, 921, 921, 932, 932, 932, 932, 954, 954, 954, 954, 1002, 1002, 1002, 1002, 1027, 1027, 1027, 1027, 1036, 1036, 1036, 1036, 1046, 1046, 1046, 1046, 1059, 1059, 1059, 1059, 1143, 1143, 1143, 1143], "q = (1/2, 0, 0)": [137, 137, 139, 139, 148, 148, 149, 149, 158, 158, 161, 161, 171, 171, 181, 181, 183, 183, 188, 188, 188, 188, 192, 192, 200, 200, 204, 204, 210, 210, 213, 213, 216, 216, 222, 222, 230, 230, 234, 234, 241, 241, 245, 245, 250, 250, 256, 256, 257, 257, 264, 264, 266, 266, 271, 271, 275, 275, 279, 279, 290, 290, 292, 292, 294, 294, 300, 300, 304, 304, 304, 304, 306, 306, 313, 313, 316, 316, 324, 324, 326, 326, 334, 334, 336, 336, 339, 339, 340, 340, 341, 341, 349, 349, 356, 356, 364, 364, 365, 365, 368, 368, 369, 369, 374, 374, 378, 378, 388, 388, 389, 389, 406, 406, 410, 410, 416, 416, 420, 420, 425, 425, 427, 427, 429, 429, 438, 438, 445, 445, 447, 447, 454, 454, 461, 461, 461, 461, 467, 467, 474, 474, 484, 484, 493, 493, 494, 494, 499, 499, 507, 507, 515, 515, 521, 521, 524, 524, 534, 534, 550, 550, 556, 556, 566, 566, 568, 568, 574, 574, 585, 585, 593, 593, 607, 607, 668, 668, 678, 678, 678, 678, 695, 695, 706, 706, 714, 714, 717, 717, 723, 723, 888, 888, 888, 888, 891, 891, 893, 893, 927, 927, 935, 935, 937, 937, 944, 944, 946, 946, 952, 952, 960, 960, 966, 966, 1001, 1001, 1009, 1009, 1015, 1015, 1020, 1020, 1034, 1034, 1040, 1040, 1052, 1052, 1055, 1055, 1060, 1060, 1076, 1076, 1081, 1081, 1095, 1095], "q = (1/2, 0, 1/2)": [138, 138, 138, 138, 145, 145, 145, 145, 164, 164, 164, 164, 169, 169, 169, 169, 179, 179, 179, 179, 188, 188, 188, 188, 199, 199, 199, 199, 217, 217, 217, 217, 227, 227, 227, 227, 232, 232, 232, 232, 239, 239, 239, 239, 251, 251, 251, 251, 257, 257, 257, 257, 271, 271, 271, 271, 287, 287, 287, 287, 295, 295, 295, 295, 303, 303, 303, 303, 306, 306, 306, 306, 316, 316, 316, 316, 319, 319, 319, 319, 331, 331, 331, 331, 337, 337, 337, 337, 341, 341, 341, 341, 352, 352, 352, 352, 361, 361, 361, 361, 365, 365, 365, 365, 381, 381, 381, 381, 389, 389, 389, 389, 398, 398, 398, 398, 415, 415, 415, 415, 424, 424, 424, 424, 431, 431, 431, 431, 450, 450, 450, 450, 460, 460, 460, 460, 465, 465, 465, 465, 469, 469, 469, 469, 497, 497, 497, 497, 500, 500, 500, 500, 525, 525, 525, 525, 534, 534, 534, 534, 554, 554, 554, 554, 566, 566, 566, 566, 579, 579, 579, 579, 586, 586, 586, 586, 683, 683, 683, 683, 687, 687, 687, 687, 712, 712, 712, 712, 714, 714, 714, 714, 889, 889, 889, 889, 891, 891, 891, 891, 930, 930, 930, 930, 940, 940, 940, 940, 949, 949, 949, 949, 960, 960, 960, 960, 1007, 1007, 1007, 1007, 1013, 1013, 1013, 1013, 1043, 1043, 1043, 1043, 1050, 1050, 1050, 1050, 1077, 1077, 1077, 1077, 1082, 1082, 1082, 1082], "q = (1/2, 1/2, 0)": [140, 140, 140, 140, 144, 144, 144, 144, 164, 164, 164, 164, 173, 173, 173, 173, 187, 187, 187, 187, 191, 191, 191, 191, 200, 200, 200, 200, 209, 209, 209, 209, 218, 218, 218, 218, 235, 235, 235, 235, 247, 247, 247, 247, 252, 252, 252, 252, 258, 258, 258, 258, 265, 265, 265, 265, 283, 283, 283, 283, 287, 287, 287, 287, 300, 300, 300, 300, 304, 304, 304, 304, 309, 309, 309, 309, 319, 319, 319, 319, 331, 331, 331, 331, 340, 340, 340, 340, 345, 345, 345, 345, 348, 348, 348, 348, 359, 359, 359, 359, 370, 370, 370, 370, 377, 377, 377, 377, 396, 396, 396, 396, 401, 401, 401, 401, 416, 416, 416, 416, 426, 426, 426, 426, 436, 436, 436, 436, 450, 450, 450, 450, 452, 452, 452, 452, 464, 464, 464, 464, 480, 480, 480, 480, 492, 492, 492, 492, 504, 504, 504, 504, 517, 517, 517, 517, 530, 530, 530, 530, 554, 554, 554, 554, 566, 566, 566, 566, 576, 576, 576, 576, 602, 602, 602, 602, 670, 670, 670, 670, 689, 689, 689, 689, 710, 710, 710, 710, 721, 721, 721, 721, 888, 888, 888, 888, 892, 892, 892, 892, 930, 930, 930, 930, 939, 939, 939, 939, 956, 956, 956, 956, 958, 958, 958, 958, 1006, 1006, 1006, 1006, 1017, 1017, 1017, 1017, 1037, 1037, 1037, 1037, 1054, 1054, 1054, 1054, 1064, 1064, 1064, 1064, 1090, 1090, 1090, 1090], "q = (1/2, 1/2, 1/2)": [141, 141, 141, 141, 141, 141, 141, 141, 164, 164, 164, 164, 167, 167, 167, 167, 183, 183, 183, 183, 188, 188, 188, 188, 198, 198, 198, 198, 210, 210, 210, 210, 228, 228, 228, 228, 235, 235, 235, 235, 247, 247, 247, 247, 249, 249, 249, 249, 253, 253, 253, 253, 271, 271, 271, 271, 291, 291, 291, 291, 293, 293, 293, 293, 301, 301, 301, 301, 305, 305, 305, 305, 315, 315, 315, 315, 316, 316, 316, 316, 334, 334, 334, 334, 336, 336, 336, 336, 347, 347, 347, 347, 354, 354, 354, 354, 359, 359, 359, 359, 362, 362, 362, 362, 378, 378, 378, 378, 386, 386, 386, 386, 404, 404, 404, 404, 413, 413, 413, 413, 427, 427, 427, 427, 428, 428, 428, 428, 453, 453, 453, 453, 455, 455, 455, 455, 467, 467, 467, 467, 468, 468, 468, 468, 498, 498, 498, 498, 500, 500, 500, 500, 525, 525, 525, 525, 533, 533, 533, 533, 556, 556, 556, 556, 564, 564, 564, 564, 581, 581, 581, 581, 585, 585, 585, 585, 683, 683, 683, 683, 686, 686, 686, 686, 713, 713, 713, 713, 713, 713, 713, 713, 889, 889, 889, 889, 891, 891, 891, 891, 933, 933, 933, 933, 935, 935, 935, 935, 955, 955, 955, 955, 955, 955, 955, 955, 1009, 1009, 1009, 1009, 1011, 1011, 1011, 1011, 1046, 1046, 1046, 1046, 1046, 1046, 1046, 1046, 1080, 1080, 1080, 1080, 1080, 1080, 1080, 1080]}, "dispersion_cm-1": {"(ζ, 0, 0)": {"ζ = 0": [0, 0, 0, 84, 84, 85, 89, 116, 117, 135, 140, 147, 147, 148, 155, 156, 158, "…", 1071, 1071, 1139, 1147, 1151], "ζ = 1/4*": [77, 78, 109, 111, 116, 123, 124, 129, 156, 157, 160, 164, 166, 166, 170, "…", 1068, 1068, 1110, 1114, 1133], "ζ = 1/2": [137, 137, 139, 139, 148, 148, 149, 149, 158, 158, 161, 161, 171, 171, 181, 181, 183, 183, 187, 187, 188, 188, 192, 192, 200, 200, 204, 204, 210, 210, "…", 1055, 1055, 1060, 1060, 1076, 1076, 1081, 1081, 1095, 1095]}, "(0, ζ, 0)": {"ζ = 0": [0, 0, 0, 84, 84, 85, 89, 116, 117, 135, 139, 147, 147, 148, 155, 156, 158, "…", 1071, 1123, 1131, 1147, 1153], "ζ = 1/4*": [23, 23, 39, 66, 66, 99, 104, 109, 115, 127, 133, 137, 150, 155, 156, "…", 1071, 1124, 1129, 1148, 1152], "ζ = 1/2": [45, 45, 45, 45, 78, 78, 109, 109, 118, 118, 131, 131, 154, 154, 156, 156, 157, 157, 163, 163, 176, 176, 180, 180, 185, 185, 192, 192, 198, 198, "…", 1044, 1044, 1064, 1064, 1071, 1071, 1127, 1127, 1150, 1150]}, "(0, 0, ζ)": {"ζ = 0": [0, 0, 0, 84, 84, 85, 89, 116, 117, 135, 139, 147, 147, 148, 155, 156, 158, "…", 1071, 1131, 1143, 1147, 1151], "ζ = 1/4*": [47, 49, 68, 94, 95, 96, 99, 112, 120, 132, 132, 133, 141, 143, 153, "…", 1068, 1134, 1144, 1144, 1149], "ζ = 1/2": [88, 88, 90, 90, 105, 105, 118, 118, 123, 123, 125, 125, 136, 136, 146, 146, 156, 156, 157, 157, 169, 169, 179, 179, 187, 187, 197, 197, 202, 202, "…", 1049, 1049, 1051, 1051, 1065, 1065, 1139, 1139, 1146, 1146]}}, "density_of_states": {"bin_width_cm-1": 100, "percent_of_modes": [1, 10, 17, 18, 16, 11, 4, 3, 3, 7, 9, 1]}, "mean_frequency_cm-1": 499, "mean_frequency_by_element_cm-1": {"Mg": 326, "Si": 592, "O": 526}, "debye_temperature_of_the_mean_frequency_K": 958, "widest_gap_cm-1": 100, "branch_groups": [{"branches": 176, "range_cm-1": [0, 618], "kinetic_energy_percent": {"O": 58, "Mg": 27, "Si": 15}}, {"branches": 16, "range_cm-1": [640, 753], "kinetic_energy_percent": {"O": 50, "Si": 47}}, {"branches": 48, "range_cm-1": [853, 1153], "kinetic_energy_percent": {"O": 70, "Si": 30}}], "zero_point_energy_meV_per_atom": 92.8, "vibrational_free_energy_meV_per_atom": {"50 K": 93, "100 K": 92, "200 K": 87, "298 K": 77, "600 K": 14, "1000 K": -122}, "vibrational_entropy_J_per_K_mol_atoms": {"50 K": 0.3, "100 K": 2.0, "200 K": 7.5, "298 K": 13.1, "600 K": 26.4, "1000 K": 38.1}, "isochoric_heat_capacity_J_per_K_mol_atoms": {"50 K": 1.0, "100 K": 4.6, "200 K": 11.7, "298 K": 16.0, "600 K": 21.7, "1000 K": 23.6}, "isochoric_specific_heat_at_298_K_J_per_g_K": 0.798, "mean_on_site_force_constant_N_per_m": {"Mg": 176, "Si": 744, "O": 337}, "rms_displacement_along_one_axis_at_298_K_Å": {"Mg": 0.074, "Si": 0.059, "O": 0.074}, "rms_displacement_along_one_axis_at_0_K_Å": {"Mg": 0.05, "Si": 0.04, "O": 0.053}, "rms_displacement_by_axis_at_298_K_Å": {"Mg": {"a": 0.069, "b": 0.079, "c": 0.075}, "Si": {"a": 0.058, "b": 0.058, "c": 0.062}, "O": {"a": 0.072, "b": 0.073, "c": 0.078}}}, "measured": ["Measured: Debye temperature 719 K (enstatite).", "Measured: Debye temperature 731 K (enstatite, from elastic constants, from room-temperature mean sound velocity).", "Measured: heat capacity 81.38 J/(mol K) (enstatite, 298 K).", "Measured: heat capacity 82.1 J/(mol K), or 16.4 J/(K·mol of atoms) (orthorhombic enstatite, 300 K).", "Measured: heat capacity 81.84 J/(mol K) (enstatite, 298 K).", "Measured: highest zone-centre phonon 1152 cm⁻¹ (60 K, polarised infrared reflectance).", "Measured: standard entropy 67.9 J/(mol K) (enstatite, 298 K).", "Measured: standard entropy 67.9 J/(mol K), or 13.6 J/(K·mol of atoms) (enstatite, 298 K).", "Measured: standard entropy 66.3 J/(mol K), or 13.3 J/(K·mol of atoms) (enstatite, 298.15 K)."], "structure": {"cell": {"a": 5.174, "b": 18.238, "c": 8.811}, "sites": [["Mg", "8c", 0.1359, 0.1241, 0.1543], ["Mg", "8c", 0.143, 0.1232, 0.5128], ["Si", "8c", 0.0497, 0.7284, 0.6582], ["Si", "8c", 0.2004, 0.0265, 0.8373], ["O", "8c", 0.0327, 0.6833, 0.1596], ["O", "8c", 0.0412, 0.6889, 0.4973], ["O", "8c", 0.1062, 0.5525, 0.6939], ["O", "8c", 0.1674, 0.1969, 0.7213], ["O", "8c", 0.1882, 0.5674, 0.9827], ["O", "8c", 0.1987, 0.5623, 0.3402]], "relaxed_in": "r²SCAN", "starting_structure": "a measured one from the Crystallography Open Database"}, "ground_state": {"method": "r²SCAN", "program": "dft", "energy_above_hull_meV_per_atom": 0, "magnetic_order": "none"}, "notes_on_the_results": {"notes": ["The zone's boundary is listed only where a wave doubles the cell. The softest mode there has 48% of its kinetic energy on O, 28% on Si and 25% on Mg, and moves the atoms mostly along a."]}, "run_times": {"this_property": ["r²SCAN single point, 271 runs: from 21 s (80 atoms, 32 k-points) to 2.2 min (160 atoms, 16 k-points) on 16 vCPUs, summing to 5.3 h.", "r²SCAN DFPT permittivity and Born charges with their ground state (80 atoms, 12 k-points, further k-points of its own for the field's response): 81 s on 16 vCPUs (AMD EPYC).", "phonopy, phonon spectrum and thermal properties from given force constants (80 atoms): 73 s on 4 vCPUs (Intel Xeon).", "phonopy, phonon density of states from given force constants (80 atoms): 6 s on 4 vCPUs (Intel Xeon).", "phonopy, phonon dispersion from given force constants (80 atoms): 6 s on 4 vCPUs (Intel Xeon).", "Together these used 85 vCPU-hours."]}}